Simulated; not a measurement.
{"formula": "EuF2", "space_group": "Fm-3m", "property": "the electronic and static permittivities, Born charges and optical vibrations at Γ", "method": {"name": "the dielectric response, starting from the crystal as relaxed in HSEsol", "program": "our DFT code", "run_in": "HSEsol", "as_run": ["Our DFT code calculated the response to a field and the vibrations at Γ by perturbation theory in HSEsol, for the relaxed crystal, in its magnetic order and averaged over that order's domains. The force constants come from a coarser k-mesh than usual, on which soft polar vibrations come out too soft."], "by_quantity": ["birefringence: HSEsol, of the electrons alone, at long wavelengths; in size", "refractive index: HSEsol, of the electrons alone, at long wavelengths"], "in_general": "Perturbation theory gives the electronic permittivity and, except in most magnets, the Born charges. Where it can't take the ground state's functional, another stands in. Harmonic vibrations give the ions' part. Against measurements, r²SCAN's electronic permittivity was typically 5% off (HSE06's 2%), at worst 31% high or 66% low, and the top frequency 3%. Across 120 crystals, r²SCAN's static permittivity was typically 4% off below 20, and 21% above. Our DFT code gives the electrons' response and force constants. A repeat uses VASP. Our own scripts take slopes where runs give only forces or Berry phases, impose symmetry and sum rules, find the modes, and apply Gonze and Lee's formulas."}, "notes": ["Our DFT code calculated the response to a field and the vibrations at Γ by perturbation theory in HSEsol, for the relaxed crystal, in its magnetic order and averaged over that order's domains. The force constants come from a coarser k-mesh than usual, on which soft polar vibrations come out too soft."], "structure": {"cell": {"a": 5.776}, "sites": [["Eu", "4a", 0, 0, 0], ["F", "8c", 0.25, 0.25, 0.25]], "relaxed_in": "HSEsol", "starting_structure": "a measured one from the Crystallography Open Database"}, "values": {"electronic_permittivity": 2.48, "static_permittivity": 8.4, "refractive_index": 1.575, "birefringence": 0, "lowest_optical_vibration_at_Γ_in_cm⁻¹": 192, "highest_vibration_at_Γ_without_the_longitudinal_shift_in_cm⁻¹": 288, "highest_vibration_at_Γ_with_the_longitudinal_shift_in_cm⁻¹": 354}, "notes_on_the_results": {"notes": ["Electronic permittivity ε∞, with the ions held: 2.48. Well below the gap and above the vibrations, the mean gives a refractive index of 1.575.", "Born charges in e, as means over directions: Eu +2.56, F −1.28.", "Static permittivity, with the ions free and the cell held: 8.45. The ions' part comes from the vibration at 192 cm⁻¹, whose kinetic energy is 80% F and 20% Eu.", "Optical vibrations at Γ, without the longitudinal shift, in cm⁻¹: 192* (×3), 288 (×3). Those marked * are infrared-active. The lowest one's kinetic energy is 80% F and 20% Eu, and the highest one's 100% F. With the field that a long polar wave brings, the highest frequency in any direction is 354 cm⁻¹, and that vibration's kinetic energy is 80% F and 20% Eu."]}, "run_times": {"this_calculation": ["Our DFT code, HSEsol DFPT Γ-point phonons with their ground state (6 atoms, 108 k-points, spin-polarised): 5.2 min on 32 vCPUs (Intel Xeon).", "Our DFT code, HSEsol single point (6 atoms, 96 k-points, spin-polarised): 2.0 min on 16 vCPUs (Intel Xeon).", "Our DFT code, HSEsol DFPT permittivity and Born charges with their ground state (6 atoms, 96 k-points, 384-point k-mesh for the field's response in a reduced basis, 18-point k-mesh for the exact exchange in that response, spin-polarised): 14 min on 16 vCPUs (AMD EPYC).", "Together these used 7.0 vCPU-hours."]}}